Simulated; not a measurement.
{"formula": "Ba3Sn5", "space_group": "Cmcm", "property": "optical response and colour of a metal", "method": {"name": "r²SCAN", "program": "dft", "known_error": "In our tests on 21 metals, its reflectance near 633 nm missed the measured one by 4 percentage points in the median, but by 19 to 28 in copper, TiN and AuAl₂, and in an earlier test by 38 in VN."}, "notes": ["The spectrum is that of independent particles, without local fields or spin–orbit coupling. The free electrons' damping isn't calculated, but taken as 0.1 eV. The transitions between bands are smeared by 0.1 eV, and their lifetimes, which would smooth peaks and dips, are left out.", "A reflectance is a flat surface's at normal incidence, and the colour is that of its mirror reflection in daylight. They and ε are means over polarisations. The film is free-standing and has that mean ε, and the sunlight is AM1.5G. The sphere is far smaller than the wavelength, and a value for a range is a mean over photon energy.", "The lowest plasmon is taken as the first energy at which ε₁ rises through zero with an ε₂ under 2, or under 5 if that zero is sharp. The strongest peak of energy loss can lie far higher. Over 8 eV ε₁ often grazes zero, so the plasmon can be many eV wide, and another zero could have counted. Its energy hasn't been tested against measurement."], "values": {"unscreened_plasma_energy_of_free_electrons_eV": 2.09, "least_unscreened_plasma_energy_over_polarisations_eV": 1.8, "polarisation_of_plasmon_and_onset": "along c", "lowest_plasmon_eV": 10.81, "interband_onset_eV": null, "reflectance_percent": {"450 nm": 50, "550 nm": 49, "633 nm": 48, "650 nm": 47}, "permittivity_at_633_nm": {"ε1": 9.7, "ε2": 19}, "interband_ε2": {"0.5 eV": 22, "0.75 eV": 21, "1 eV": 17, "1.25 eV": 18, "1.5 eV": 13, "2 eV": 19, "3 eV": 13, "5 eV": 5.7}, "colour_CIELAB": {"L*": 75, "a*": -1, "b*": -1, "C*": 1}, "sunlight_absorbed_by_an_opaque_piece_percent": 53, "daylight_through_a_10_nm_film_percent": 23, "width_of_hyperbolic_range_eV": 0.0, "absorption_of_a_small_sphere_in_water_um2_per_um3": {"400 to 700 nm": 14, "700 to 1350 nm": 5.3}, "mean_interband_ε2_from_800_to_2500_nm": 18}, "structure": {"cell": {"a": 11.116, "b": 9.123, "c": 11.231}, "sites": [["Ba", "4c", 0, 0.1506, 0.25], ["Ba", "8e", 0.2946, 0, 0], ["Sn", "4c", 0, 0.5542, 0.25], ["Sn", "8f", 0, 0.194, 0.5618], ["Sn", "8g", 0.1906, 0.7876, 0.25]], "relaxed_in": "r²SCAN", "starting_structure": "a measured one from the Crystallography Open Database"}, "ground_state": {"method": "r²SCAN", "program": "dft", "energy_above_hull_meV_per_atom": 11, "magnetic_order": "none"}, "notes_on_the_results": {"notes": ["The free electrons' plasma energy is 2.09 eV (1.8 along a, 2.2 along b and 2.2 along c). The plasmon is given for light polarised along c, where the crystal conducts best. That polarisation's ε₁ first rises through zero at 0.45 eV, but with an ε₂ of 21 that is too damped to count as a plasmon. The lowest zero that is sharp, or has little loss, is the plasmon at 10.81 eV.", "Up to 8 eV, the mean ε₂ of the transitions between bands has a local peak of 19 at 2.2 eV. For light polarised along c, the ε₂ of the transitions between bands is already over 1 at 0.3 eV, the lowest energy that is looked at, so no onset is given. A clear window, in which it stays under 1 just above the plasmon, is looked for only where the plasmon lies under 5 eV.", "The absorption of a small sphere of it in water has no strong, clear peak between 0.5 and 5 eV, but rises to 91 μm² per μm³ by 5 eV. The sphere's plasmon needs ε₁ near −3.5 and a small ε₂.", "From 2.64 eV to 3.45 eV, ε₁ is negative for one polarisation and positive for another, and that is the widest of several such stretches. But to count as hyperbolic it has to be larger in size than ε₂ in both, and no such range is 0.05 eV wide. Within that stretch it comes nearest at 2.92 eV, where ε is 1.7 + 14i along a, −4.8 + 14i along b and 1.3 + 14i along c."]}, "run_times": {"this_property": ["r²SCAN single point with independent-particle optics (16 atoms, 108 k-points, 180 empty bands): 42 min on 16 vCPUs (AMD EPYC)."]}}